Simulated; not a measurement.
{"formula": "Ti6MoSb2", "space_group": "P-62m", "property": "magnetic ground state among collinear orders", "method": {"name": "r²SCAN", "program": "dft", "known_error": "On metals with no moment on V to Ni or in an f shell in our tests, it told rightly whether a magnet has a net moment or is an antiferromagnet in 4 of 7, gave moments to 7 of 18 that have no magnetic order, and made weak magnets' moments several times too large. Its competing phases and elements may have used any of our builds. Put on one zero, their energies agreed within 0.13 meV per atom in nine of ten, but about one magnetic run in fifty ended in another state."}, "notes": ["The values leave out spin–orbit coupling."], "values": {"magnetic_order": "none", "kind_of_order_is_decided_in_this_method": true, "net_moment_μB_per_formula_unit": 0.0}, "structure": {"cell": {"a": 7.361, "c": 3.483}, "sites": [["Ti", "3f", 0.3975, 0, 0], ["Ti", "3g", 0.7521, 0, 0.5], ["Mo", "1a", 0, 0, 0], ["Sb", "2d", "1/3", "2/3", 0.5]], "relaxed_in": "r²SCAN", "starting_structure": "a calculated one from the Alexandria database"}, "ground_state": {"method": "r²SCAN", "program": "dft", "energy_above_hull_meV_per_atom": 105}, "notes_on_the_results": {"notes": ["No lower state came from starting with parallel or opposed spins."]}}